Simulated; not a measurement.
{"property": "hyperfine couplings of a paramagnetic defect, as ESR and ENDOR would see them", "host": "4H-SiC", "formula": "SiC", "defect": "Si on a site of C next to an interstitial O", "symbol": "Si_C–O_i", "charge": -1, "spin_S": "1/2", "lies_on": "the hexagonal site of C", "method": "Every coupling is calculated by DFT, and not measured, in the plane-wave PAW program VASP 6.6.1 (a patched build), with the tensors as in Szász, Hornos, Marsman and Gali (Phys. Rev. B 88, 075202). Each is under its method's name: the screened hybrid HSE06; DD-PBE0, an unscreened hybrid with a share of 1/ε∞ = 0.151 of exact exchange (with ε∞ from r²SCAN in our DFT code); the meta-GGA r²SCAN; or the GGA PBEsol. With less exact exchange a trapped carrier tends to spread further. The cell has 160 sites, on r²SCAN's lattice from our DFT code, with the Γ point alone, a cutoff of 400 eV and the PAW files C, O and Si_GW. The starting structure and the spin came from an earlier search over sites, shapes and spins, in r²SCAN and HSE06 in our DFT code. HSE06 relaxed it at that spin, aiming at forces under 0.05 eV/Å. Each method was then made self-consistent at that one structure and spin, from HSE06's orbitals. To show the one k-point's error, which is probably smaller in the hybrids, PBEsol was also run on a 2×2×2 Monkhorst–Pack mesh. The contact term includes VASP's perturbative term for the core's polarisation at C and O, which VASP finds with a GGA's potential in every method. It leaves out the frozen core's polarisation at Si. The calculation is scalar-relativistic, with no spin–orbit coupling, and so has no g shift and no orbital term. It has no vibrations either. Nuclear spins, moments and abundances are from EasySpin's table, after Stone (IAEA INDC(NDS)-0658 and 0650).", "lab_check": "For nuclei other than transition-metal guests' own, the method passed its check against 73 measured couplings of 45 centres: HSE06's median error in a coupling's size was 7%, with 65 within 30%. DD-PBE0's was 7%, r²SCAN's 10% and PBEsol's 19%. HSE06's median error in 16 measured quadrupole couplings' sizes was 8%, and 58 of 71 centres had the point group of their source's model. Signs weren't checked, and many of the measured values were read from abstracts or from others' tables. Another 8 measured centres have no finished calculation.", "known_error": "In tests in HSE06 on a few centres, the largest coupling of the atom with the most spin changed by up to 7% in a cell twice as large (5 centres, in SiC, AlN, Si₃N₄ and HfO₂), by up to 3% with a higher cutoff and finer grids (9 centres), and by under 1% when relaxed further (10). In the first two of those tests, weaker couplings changed by up to 11% and 6%. All of those were at the Γ point. For five more centres in smaller cells of InGaZnO₄, In₂O₃ and ZnO, three of them at a mean-value point, the higher cutoff and finer grids changed none by over 4%. In narrower gaps the spin reaches further, and the errors are larger: for Se⁺ in Si, in PBEsol, 512 sites on a mesh changed the nearest Si's coupling by about 20%, and a weaker one by over a factor of two. Each PAW file was tested on a few small radicals or free ions, against all-electron X2C in PySCF in the same functional, with the coupling's operator by our own code. Each isotope below has VASP's error in a for the worst test with s-like spin, and for the worst with pure p or d spin, whose a comes from polarisation alone, where there was such a test. Those errors are percentages of the all-electron HSE06 value, and a positive one lies on the side away from zero. With p or d spin, much of r²SCAN's and PBEsol's difference from HSE06 in a is this error in the core's treatment, so b and the atoms' spins compare the functionals more fairly. The field gradients weren't tested in that way. Quadrupole couplings of B, Zn, Ga, Ge and In may be somewhat off. Searching 61 defects again, with three times the random moves, found a lower state at 7 of their 183 stable charges (4%).", "definitions": "Couplings are for H = S·A·I, with the state's whole spin S, and include the sign of the isotope's magnetic moment. The isotropic part a is the contact term. The axial part b is half of the dipolar principal value of largest size, so an axial tensor has a + 2b along its axis and a − b across it. At g = 2, 28.0 MHz splits a line by 1 mT. Vzz is the electric field gradient's principal value of largest size, and η is |Vxx − Vyy|/|Vzz|. In the methods other than HSE06, b and Vzz are from the principal values whose axes lie nearest to HSE06's. An atom's spin is the net spin, in electrons, of all the space that is nearer to it than to any other atom, so a vacancy's is shared among its neighbours. The parts by angular momentum are those within its PAW sphere, which misses much of a diffuse orbital and can take in some of a neighbour's. Places are in Å from the defect's middle. They and the axes are in the Cartesian frame of the primitive cell below. A small v is a vacancy.", "notes": ["In the search this charge was never the lowest, at any Fermi level in the gap, so it would be seen only out of equilibrium, as after light or irradiation."], "structure_in_HSE06": {"in_words": "One O lies between the sites, with 4 Si at 1.82 to 1.90 Å and 2 C at 2.34 Å. One Si lies on a 4-fold site of C, with 1 O at 1.82 Å and 4 Si at 2.15 to 2.24 Å. Those two atoms are 1.82 Å apart.", "atoms_as_element_x_y_z_spin": ["O 0.00 -0.69 -0.60 0.14", "Si 0.00 0.69 0.60 0.21", "Si 0.00 0.81 -1.64 0.16", "Si 1.46 -1.72 -1.24 0.00", "Si -1.47 -1.72 -1.24 0.00", "Si 1.80 -0.20 1.38 0.01", "Si -1.81 -0.20 1.37 0.01", "Si 0.01 2.80 1.28 0.18", "C 1.67 0.01 -2.09 0.01", "C -1.67 0.01 -2.08 0.01", "C 1.64 -1.92 0.67 0.01", "C -1.64 -1.92 0.67 0.01", "C 0.00 -2.73 -1.94 0.02"]}, "spin_on_all_atoms_by_element": {"HSE06": {"C": 0.2, "O": 0.14, "Si": 0.65}, "DD-PBE0": {"C": 0.21, "O": 0.14, "Si": 0.65}, "r²SCAN": {"C": 0.21, "O": 0.14, "Si": 0.65}, "PBEsol": {"C": 0.24, "O": 0.12, "Si": 0.64}, "PBEsol on the mesh": {"C": 0.23, "O": 0.13, "Si": 0.64}}, "isotopes": {"¹⁷O": {"I": "5/2", "γ/2π_MHz/T": -5.774, "Q_barn": -0.0256, "natural_abundance_percent": 0.038, "tests_on_radicals": {"with s-like spin": {"all_electron_a_in_HSE06_MHz": -275, "VASP's_error_percent": {"HSE06": 3, "r²SCAN": 15, "PBEsol": 6}}, "with pure p spin": {"all_electron_a_in_HSE06_MHz": -58.8, "VASP's_error_percent": {"HSE06": 5, "r²SCAN": 69, "PBEsol": 19}}, "VASP's_error_in_b_in_HSE06_percent": 2}}, "²⁹Si": {"I": "1/2", "γ/2π_MHz/T": -8.465, "natural_abundance_percent": 4.6832, "tests_on_radicals": {"with s-like spin": {"all_electron_a_in_HSE06_MHz": -416, "VASP's_error_percent": {"HSE06": 1, "r²SCAN": -5, "PBEsol": 2}}, "with pure p spin": {"all_electron_a_in_HSE06_MHz": -145, "VASP's_error_percent": {"HSE06": 3, "r²SCAN": -15, "PBEsol": 8}}, "VASP's_error_in_b_in_HSE06_percent": -1}}, "¹³C": {"I": "1/2", "γ/2π_MHz/T": 10.708, "natural_abundance_percent": 1.07, "tests_on_radicals": {"with s-like spin": {"all_electron_a_in_HSE06_MHz": 288, "VASP's_error_percent": {"HSE06": 1, "r²SCAN": 9, "PBEsol": 5}}, "with pure p spin": {"all_electron_a_in_HSE06_MHz": 83.2, "VASP's_error_percent": {"HSE06": 5, "r²SCAN": 40, "PBEsol": 19}}, "VASP's_error_in_b_in_HSE06_percent": 3}}}, "about_the_shells": "No symmetry was imposed on the runs. The approximate point group has those of the crystal's operations that keep the nearby atoms within 0.07 Å (0.2 Å in a flexible network, if its bonds match), and the main spins and their couplings within 15%, in HSE06 or on a mesh if one was run. Spins and tensors are averaged over it, since the supercell and its k-point often have less symmetry than the defect. Where they split like nuclei by more than that, the group found is too low. A shell is the nuclei of one element that lie about as far from the defect's middle and whose principal values match within about 5% of the largest, by symmetry or by chance. Its values are their mean, and its place, neighbours and axis are those of one of them. Only the defect's own atoms, those with the most spin and the most strongly coupled are given, and none that lies nearly as close to the defect's image in the next cell. The values are for one frozen structure, whose spin can be gathered on fewer atoms than ESR finds. A real centre that hops or tunnels between like distortions shows their average, and one on another of the host's sites may differ.", "approximate_point_group": "Cs", "shells": [{"nucleus": "¹⁷O", "count": 1, "role": "the defect's own", "place_Å": "0.00 -0.69 -0.60", "from_the_nearest_atom_with_the_most_spin_Å": 1.82, "neighbours": "4 Si at 1.82 to 1.90 Å", "spin_on_each_atom": {"HSE06": 0.141, "DD-PBE0": 0.136, "r²SCAN": 0.141, "PBEsol": 0.123, "PBEsol on the mesh": 0.126}, "spin_in_its_sphere_in_HSE06": {"s": 0.01, "p": 0.122}, "isotropic_a_MHz": {"HSE06": -85.8, "DD-PBE0": -79.3, "r²SCAN": -91.1, "PBEsol": -68.1, "PBEsol on the mesh": -67.5}, "core's_part_of_a_in_HSE06_MHz": 20.4, "axial_b_MHz": {"HSE06": -24.8, "DD-PBE0": -24.0, "r²SCAN": -24.7, "PBEsol": -21.4, "PBEsol on the mesh": -21.9}, "principal_values_in_HSE06_MHz": [-135, -61.4, -60.5], "axis_of_b_in_HSE06": "0.00 0.94 0.34", "quadrupole_coupling_eQVzz/h_MHz": {"HSE06": -5.05, "DD-PBE0": -4.97, "r²SCAN": -5.02, "PBEsol": -4.71, "PBEsol on the mesh": -4.84}, "η_in_HSE06": 0.18}, {"nucleus": "²⁹Si", "count": 1, "role": "the defect's own and the one with the most spin in HSE06", "place_Å": "0.00 0.69 0.60", "neighbours": "1 O at 1.82 Å and 4 Si at 2.15 to 2.24 Å", "spin_on_each_atom": {"HSE06": 0.208, "DD-PBE0": 0.204, "r²SCAN": 0.203, "PBEsol": 0.194, "PBEsol on the mesh": 0.193}, "spin_in_its_sphere_in_HSE06": {"s": 0.009, "p": 0.05, "d": 0.043}, "isotropic_a_MHz": {"HSE06": -70.5, "DD-PBE0": -75.3, "r²SCAN": -80.6, "PBEsol": -93.2, "PBEsol on the mesh": -87.8}, "axial_b_MHz": {"HSE06": -18.4, "DD-PBE0": -17.6, "r²SCAN": -17.5, "PBEsol": -15.7, "PBEsol on the mesh": -15.8}, "principal_values_in_HSE06_MHz": [-107, -55.5, -48.7], "axis_of_b_in_HSE06": "0.00 0.38 0.92"}, {"nucleus": "²⁹Si", "count": 1, "place_Å": "0.01 2.80 1.28", "from_the_nearest_atom_with_the_most_spin_Å": 2.22, "neighbours": "3 C at 1.86 to 1.89 Å and 1 Si at 2.22 Å", "spin_on_each_atom": {"HSE06": 0.177, "DD-PBE0": 0.175, "r²SCAN": 0.177, "PBEsol": 0.168, "PBEsol on the mesh": 0.164}, "spin_in_its_sphere_in_HSE06": {"s": 0.021, "p": 0.083, "d": 0.007}, "isotropic_a_MHz": {"HSE06": -180, "DD-PBE0": -172, "r²SCAN": -187, "PBEsol": -156, "PBEsol on the mesh": -152}, "axial_b_MHz": {"HSE06": -28.7, "DD-PBE0": -28.2, "r²SCAN": -28.2, "PBEsol": -26.7, "PBEsol on the mesh": -25.9}, "principal_values_in_HSE06_MHz": [-238, -153, -151], "axis_of_b_in_HSE06": "0.00 0.97 0.24"}, {"nucleus": "²⁹Si", "count": 1, "place_Å": "0.00 0.81 -1.64", "from_the_nearest_atom_with_the_most_spin_Å": 2.24, "neighbours": "1 O at 1.82 Å, 3 C at 1.89 to 1.90 Å and 1 Si at 2.24 Å", "spin_on_each_atom": {"HSE06": 0.163, "DD-PBE0": 0.154, "r²SCAN": 0.158, "PBEsol": 0.132, "PBEsol on the mesh": 0.139}, "spin_in_its_sphere_in_HSE06": {"s": 0.009, "p": 0.063, "d": 0.015}, "isotropic_a_MHz": {"HSE06": -68.8, "DD-PBE0": -60.8, "r²SCAN": -75.0, "PBEsol": -47.8, "PBEsol on the mesh": -52.1}, "axial_b_MHz": {"HSE06": -22.4, "DD-PBE0": -21.3, "r²SCAN": -21.3, "PBEsol": -18.5, "PBEsol on the mesh": -19.6}, "principal_values_in_HSE06_MHz": [-114, -47.9, -44.9], "axis_of_b_in_HSE06": "0.00 0.21 0.98"}, {"nucleus": "¹³C", "count": 1, "place_Å": "0.00 2.63 3.16", "from_the_nearest_atom_with_the_most_spin_Å": 3.22, "neighbours": "4 Si at 1.88 to 1.89 Å", "spin_on_each_atom": {"HSE06": 0.047, "DD-PBE0": 0.047, "r²SCAN": 0.047, "PBEsol": 0.047, "PBEsol on the mesh": 0.048}, "spin_in_its_sphere_in_HSE06": {"s": 0.005, "p": 0.021}, "isotropic_a_MHz": {"HSE06": 30.7, "DD-PBE0": 29.5, "r²SCAN": 34.6, "PBEsol": 26.9, "PBEsol on the mesh": 25.2}, "core's_part_of_a_in_HSE06_MHz": -3.67, "axial_b_MHz": {"HSE06": 4.19, "DD-PBE0": 4.18, "r²SCAN": 4.34, "PBEsol": 4.09, "PBEsol on the mesh": 4.25}, "principal_values_in_HSE06_MHz": [39.1, 26.6, 26.4], "axis_of_b_in_HSE06": "0.00 0.52 0.85"}, {"nucleus": "¹³C", "count": 1, "place_Å": "0.00 2.67 -2.01", "from_the_nearest_atom_with_the_most_spin_Å": 3.28, "neighbours": "4 Si at 1.86 to 1.89 Å", "spin_on_each_atom": {"HSE06": 0.048, "DD-PBE0": 0.046, "r²SCAN": 0.048, "PBEsol": 0.043, "PBEsol on the mesh": 0.043}, "spin_in_its_sphere_in_HSE06": {"s": 0.005, "p": 0.024}, "isotropic_a_MHz": {"HSE06": 29.6, "DD-PBE0": 27.2, "r²SCAN": 31.6, "PBEsol": 21.9, "PBEsol on the mesh": 23.5}, "core's_part_of_a_in_HSE06_MHz": -4.48, "axial_b_MHz": {"HSE06": 4.69, "DD-PBE0": 4.55, "r²SCAN": 4.8, "PBEsol": 4.1, "PBEsol on the mesh": 4.07}, "principal_values_in_HSE06_MHz": [39.0, 25.2, 24.7], "axis_of_b_in_HSE06": "0.00 -0.62 0.78"}, {"nucleus": "²⁹Si", "count": 1, "place_Å": "0.00 4.40 3.78", "from_the_nearest_atom_with_the_most_spin_Å": 4.89, "neighbours": "4 C at 1.88 to 1.89 Å", "spin_on_each_atom": {"HSE06": 0.017, "DD-PBE0": 0.018, "r²SCAN": 0.018, "PBEsol": 0.019, "PBEsol on the mesh": 0.019}, "spin_in_its_sphere_in_HSE06": {"s": 0.003, "p": 0.005, "d": 0.003}, "isotropic_a_MHz": {"HSE06": -26.2, "DD-PBE0": -26.8, "r²SCAN": -28.5, "PBEsol": -28.3, "PBEsol on the mesh": -22.4}, "axial_b_MHz": {"HSE06": -2.21, "DD-PBE0": -2.23, "r²SCAN": -2.38, "PBEsol": -2.22, "PBEsol on the mesh": -2.19}, "principal_values_in_HSE06_MHz": [-30.6, -24.3, -23.7], "axis_of_b_in_HSE06": "0.00 1.00 0.04"}, {"nucleus": "¹³C", "count": 1, "place_Å": "0.00 -2.73 -1.94", "from_the_nearest_atom_with_the_most_spin_Å": 4.25, "neighbours": "4 Si at 1.86 to 1.91 Å", "spin_on_each_atom": {"HSE06": 0.017, "DD-PBE0": 0.018, "r²SCAN": 0.019, "PBEsol": 0.019, "PBEsol on the mesh": 0.02}, "spin_in_its_sphere_in_HSE06": {"s": 0.003, "p": 0.008}, "isotropic_a_MHz": {"HSE06": 17.6, "DD-PBE0": 18.1, "r²SCAN": 19.5, "PBEsol": 19.5, "PBEsol on the mesh": 20.0}, "core's_part_of_a_in_HSE06_MHz": -1.29, "axial_b_MHz": {"HSE06": 1.64, "DD-PBE0": 1.69, "r²SCAN": 1.78, "PBEsol": 1.75, "PBEsol on the mesh": 1.81}, "principal_values_in_HSE06_MHz": [20.9, 16.0, 15.8], "axis_of_b_in_HSE06": "0.00 0.84 0.53"}], "agreement_between_methods": {"about": "Each is against HSE06. The overlap is 1 − Σ|s − s′|/Σ(|s| + |s′|) over all atoms, and is 1 where their spins are the same. The counts and the mean are over the shells above that have a principal value of 5 MHz or more in HSE06, and the mean is of the changes' sizes, in the principal value whose axis lies nearest to that of HSE06's largest.", "DD-PBE0": {"overlap_of_the_atoms'_spins": 0.98, "shells_with_the_same_sign_of_a": "8 of 8", "same_strongest_shell": true, "mean_change_in_the_largest_principal_value_percent": 5}, "r²SCAN": {"overlap_of_the_atoms'_spins": 0.98, "shells_with_the_same_sign_of_a": "8 of 8", "same_strongest_shell": true, "mean_change_in_the_largest_principal_value_percent": 7}, "PBEsol": {"overlap_of_the_atoms'_spins": 0.92, "shells_with_the_same_sign_of_a": "8 of 8", "same_strongest_shell": true, "mean_change_in_the_largest_principal_value_percent": 15}}, "host_crystal": {"space_group": "P6_3mc", "primitive_cell_Å": ["3.0779 0.0000 0.0000", "-1.5390 2.6655 0.0000", "0.0000 0.0000 10.0772"], "supercell_matrix": [[0, 4, 0], [2, -1, -1], [-5, -2, 0]], "nearest_image_Å": 12.3}, "run_times": ["a rough start in PBEsol or PBEsol+U, an HSE06 relaxation, and the couplings in HSE06 and then in the three other methods, and in PBEsol on a mesh, in VASP (161 atoms): 2,573 s on 16 vCPUs (AMD EPYC)."]}